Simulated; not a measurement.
{"formula": "Sb2As", "space_group": "C2/m", "property": "band gap", "method": {"name": "HSE06, without phonons or spin–orbit coupling, but for the values that name the coupling", "program": "dft", "known_error": "In our tests HSE06 closed several narrow gaps, of up to 0.3 eV, and an optical one of 0.75 eV. A zero can also be false where the real crystal has a lower symmetry."}, "values": {"band_gap_eV": 0.0, "band_gap_with_spin_orbit_eV": 0.0}, "structure": {"cell": {"a": 12.49, "b": 4.202, "c": 6.044, "beta": 88.3}, "sites": [["Sb", "4i", 0.0026, 0, 0.2589], ["Sb", "4i", 0.3273, 0, 0.2283], ["As", "4i", 0.3372, 0, 0.7787]], "relaxed_in": "r²SCAN+rVV10", "starting_structure": "a calculated one from the Alexandria database"}, "ground_state": {"method": "r²SCAN+rVV10", "program": "dft", "energy_above_hull_meV_per_atom": 80, "band_gap_eV": 0.0, "band_gap_with_spin_orbit_eV": 0.0, "magnetic_order": "none"}, "notes_on_the_results": {"notes": ["When HSE06 is made self-consistent with spin–orbit coupling, there is still no gap."]}, "run_times": {"this_property": ["HSE06 single point with band energies (6 atoms, 135 k-points, bands at 10 k-points): 22 s on 16 vCPUs (AMD EPYC).", "r²SCAN+SOC single point with band energies (6 atoms, 160 k-points, with a search for the band edges over many further k-points): 40 s on 16 vCPUs (AMD EPYC).", "HSE06+SOC single point with band energies (6 atoms, 135 k-points, bands at 4 k-points): 3.3 min on 16 vCPUs (AMD EPYC).", "r²SCAN single point, 2 runs (6 atoms): 5 s (72 k-points) and 13 s (560 k-points) on 4 vCPUs (AMD EPYC).", "r²SCAN single point with band energies (6 atoms, 320 k-points, bands at 348 k-points): 8 s on 16 vCPUs (AMD EPYC).", "Together these used 72 vCPU-minutes."]}}